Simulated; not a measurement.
{"what": "The passage of one Au atom through monolayer 1H-WSe₂ with one Se vacancy in the upper face.", "series": ["Metals through monolayer 1H-WSe₂ with one Se vacancy in the upper face (the metal changes)", "Au through openings in monolayer 1H-WSe₂ (the opening changes)", "Au through sheets with one chalcogen vacancy in the upper face (the sheet changes)"], "method": "Plane-wave PAW DFT in our DFT code, with a smooth cutoff about 450 eV, Gaussian smearing of 0.01 eV, a dipole correction and a search for lower electronic states at each minimum and top. Structures, and every value that names no other method, are from r²SCAN+rVV10 on Γ alone, at its own lattice constant. The values of HSE06+rVV10, rev-vdW-DF2, RPBE are single points at those structures, and not their own minima or saddles. HSE06's rVV10 has our DFT code's own fitted damping. RPBE has no dispersion. Each value under energies includes the change that r²SCAN+rVV10 gave on a Γ-centred 3×3 k-mesh. The periodic cell is neutral, with one guest, and the sheet free-standing, with no substrate, metal film or field. Energies are static, with no zero-point or thermal terms, and with collinear spin and no spin–orbit coupling.", "search": "The learned potential PET-MAD-S 1.6 proposed the structures: it dropped the atom on up to ten spots of each face (or of one, where they're alike) and put it at 16 random places in the sheet, all within 2.5 Å of the defect's middle, and relaxed 8 ways through, of which 2 had their minima relaxed in DFT. The minima and tops given here were then relaxed in r²SCAN+rVV10, with every atom free and the cell fixed, the tops by a climbing elastic band. The atom was also dropped into the widest channel in r²SCAN+rVV10 itself. The path is the lowest over all those hops, which may be joined through copies by symmetry. Hops that looked far lower than the highest weren't climbed. No path was tried on which the atom stays behind in place of one of the sheet's, so a lower route may exist.", "lab_check": "The barriers are unchecked, as we found no measured one for a metal's passage through a known opening. Against related measurements, mostly on supported sheets or bulk crystals, r²SCAN+rVV10 missed two of our marks. Taking a top under the free atom's energy plus 0.3 eV as passable, it gave 4 of 5 reported outcomes (3 of them inferred with DFT's help), but not the only one that was blocked, Au at bilayer silica. For K on graphene it gave a binding 46% (0.46 eV) stronger, and a height just over 7% lower, than those on graphite, against marks of 25% and 7%. It met our marks on 6 bond lengths in graphene's holes (1.2% off on average; 4 are EXAFS fits of N-doped carbon powders) and on adatoms' sites and magnetism (5 of 6 right, but not Co's site).", "known_errors": "The search can miss a lower path or minimum. A second one, with other random starts and twice the effort, moved 5 of 58 random cases' barriers by over 0.1 eV: one down by 0.4 eV (53%), and four up by 8 to 14%. Another learned potential led DFT to a barrier over 0.1 eV lower in 2 of 27 (by 4 to 5%), and to such a deeper minimum in 1 of 28 (by 7% of its binding). Cells about twice as large moved 10 barriers by 0.05 eV on average (1.5% of their mean, but 45% of the smallest), and their binding energies by up to 7%, though the cases that depend most on the k-mesh weren't among them. In 4 cases VASP, on the same structures, differed by up to 0.02 eV in the barrier (at most 8%) and up to 0.13 eV in the binding energy (29% of that one).", "definitions": "A minimum counts if the guest has pulled none of the sheet's atoms from its place and lies within 3.3 Å of the defect's axis, or else only where no other was found. A landing is the lowest such one that an atom dropped from that side relaxed into, which can lie within the sheet, or at which the proposed paths stopped at over 2.2 Å from the middle on that side, if the way from there has the same top. A barrier is the path's top over that landing, so it leaves out the energy to get away again afterwards. The binding energy is the free atom's and the empty sheet's, less that of the deepest minimum that counts, which needn't lie on the path. A height is over the sheet's middle plane, as that lies about the atom. The solid metal is fcc Au.", "empty_sheet": {"cell": "W27Se53", "unstrained_lattice_constant_A": 3.299, "faces_are_alike": false, "widest_straight_channel_radius_to_the_nuclei_A": 1.81, "cell_moment_muB": {"r²SCAN+rVV10": 0.0, "HSE06+rVV10": 0.0, "rev-vdW-DF2": 0.0, "RPBE": 0.0}, "highest_filled_and_lowest_empty_level_from_the_upper_vacuum_eV": {"r²SCAN+rVV10": [-5.37, -4.03], "HSE06+rVV10": [-5.6, -3.85]}, "about": "This is the lowest form that was found from starts near the plain cut. One whose atoms have hopped to other sites could be lower.", "largest_move_as_the_opening_relaxed_A": 0.21}, "free_atom_moment_muB": {"r²SCAN+rVV10": 1.0, "HSE06+rVV10": 1.0, "rev-vdW-DF2": 1.0, "RPBE": 1.0}, "energies": {"barrier_from_above_eV": {"r²SCAN+rVV10": 5.67, "HSE06+rVV10": 5.89, "rev-vdW-DF2": 5.44, "RPBE": 5.35}, "barrier_from_below_eV": {"r²SCAN+rVV10": 3.43, "HSE06+rVV10": 3.54, "rev-vdW-DF2": 3.5, "RPBE": 3.84}, "binding_energy_eV": {"r²SCAN+rVV10": 3.2, "HSE06+rVV10": 3.17, "rev-vdW-DF2": 2.82, "RPBE": 1.79}, "top_over_the_free_atom_eV": {"r²SCAN+rVV10": 2.47, "HSE06+rVV10": 2.73, "rev-vdW-DF2": 2.62, "RPBE": 3.56}, "deepest_minimum_over_the_solid_metal_eV": {"r²SCAN+rVV10": 0.62}, "top_over_the_solid_metal_eV": {"r²SCAN+rVV10": 6.28}, "deepest_minimum_over_an_adatom_on_the_perfect_sheet_eV": {"r²SCAN+rVV10": -2.25, "HSE06+rVV10": -2.36, "rev-vdW-DF2": -1.96, "RPBE": -1.53}, "top_over_an_adatom_on_the_perfect_sheet_eV": {"r²SCAN+rVV10": 3.42, "HSE06+rVV10": 3.53, "rev-vdW-DF2": 3.48, "RPBE": 3.81}}, "agreement": {"barrier_from_above": "The 4 functionals span 0.54 eV (10% of r²SCAN+rVV10's value), and agree on the sign.", "binding_energy": "The 4 functionals span 1.41 eV (44% of r²SCAN+rVV10's value), and agree on the sign.", "top_over_the_free_atom": "The 4 functionals span 1.09 eV (44% of r²SCAN+rVV10's value), and agree on the sign."}, "rates": {"about": "log₁₀ of the passages a second of an atom at the upper landing, by Arrhenius's law with an assumed, and not calculated, attempt frequency of 10¹³ per second. It leaves out getting away on the far side, and the atom's leaving by easier ways.", "at_100_C": {"r²SCAN+rVV10": -63.6, "HSE06+rVV10": -66.6, "rev-vdW-DF2": -60.5, "RPBE": -59.3, "spread_in_decades": 7.3}, "at_400_C": {"r²SCAN+rVV10": -29.5, "HSE06+rVV10": -31.1, "rev-vdW-DF2": -27.7, "RPBE": -27.1, "spread_in_decades": 4.0}}, "landing_from_above": {"height_A": 1.87, "nearest_neighbours_A": {"W": [2.69, 2.7, 2.75]}, "guest_hirshfeld_moment_muB": 0.12, "guest_bader_charge_e": -0.34, "largest_move_of_a_sheet_atom_A": 0.22, "cell_moment_muB": {"r²SCAN+rVV10": 1.0, "HSE06+rVV10": 1.0, "rev-vdW-DF2": 1.0, "RPBE": 1.0}, "highest_filled_and_lowest_empty_level_from_the_upper_vacuum_eV": {"r²SCAN+rVV10": [-4.36, -4.03], "HSE06+rVV10": [-4.64, -3.9]}}, "landing_from_below": {"height_A": -3.8, "nearest_neighbours_A": {"Se": [2.84, 2.84, 2.84]}, "guest_hirshfeld_moment_muB": 0.56, "guest_bader_charge_e": -0.1, "largest_move_of_a_sheet_atom_A": 0.01, "cell_moment_muB": {"r²SCAN+rVV10": 1.0, "HSE06+rVV10": 1.0, "rev-vdW-DF2": 1.0, "RPBE": 1.0}, "highest_filled_and_lowest_empty_level_from_the_upper_vacuum_eV": {"r²SCAN+rVV10": [-4.94, -4.38], "HSE06+rVV10": [-5.01, -4.18]}}, "top_of_the_path": {"height_A": -1.66, "nearest_neighbours_A": {"Se": [2.32, 2.59], "W": [2.53, 2.87, 3.02]}, "guest_hirshfeld_moment_muB": 0.07, "guest_bader_charge_e": -0.33, "sheet_bonds_opened": ["Se–W from 2.50 to 4.68 Å"], "largest_move_of_a_sheet_atom_A": 1.45, "cell_moment_muB": {"r²SCAN+rVV10": 1.0, "HSE06+rVV10": 1.0, "rev-vdW-DF2": 1.0, "RPBE": 1.0}, "highest_filled_and_lowest_empty_level_from_the_upper_vacuum_eV": {"r²SCAN+rVV10": [-5.04, -4.67], "HSE06+rVV10": [-5.24, -4.56]}, "energy_of_bending_the_sheet_alone_eV": 5.96}, "path": {"about": "From above to below, in r²SCAN+rVV10, without the finer mesh. Energies count from the landing from above, and the images' include the smearing's entropy.", "steps": [{"minimum_eV": 0.0, "height_A": 1.87, "nearest_neighbours_A": {"W": [2.69, 2.7, 2.75]}}, {"hop": "climbed", "top_eV": 5.61, "images_height_A": [1.87, 1.31, 0.62, -0.73, -1.66, -2.71, -3.86, -3.84, -4.09], "images_eV": [0.0, 2.7, 3.42, 4.33, 5.61, 4.06, 2.32, 2.25, 2.28], "images_cell_moment_muB": [1.0, 1.0, 1.0, 1.0, 1.0, 1.0, 1.0, 1.0, 1.0]}, {"minimum_eV": 2.28, "height_A": -4.09, "nearest_neighbours_A": {"Se": [2.48]}}, {"hop": "not climbed, as it looked far lower than the highest"}, {"minimum_eV": 2.25, "height_A": -3.8, "nearest_neighbours_A": {"Se": [2.84, 2.84, 2.84]}}], "crosses_this_far_from_the_axis_A": 0.8, "higher_paths_tops_eV": [5.64]}, "structures": {"about": "Cartesian positions in Å, from r²SCAN+rVV10, of the guest and of 24 of the sheet's atoms about its way.", "cell": [[14.846, 8.572, 0.0], [-14.846, 8.572, 0.0], [0.0, 0.0, 17.0]], "empty": ["W 3.27 -1.89 -0.04", "W 1.53 0.88 -0.10", "Se 3.18 0.00 1.62", "Se 3.28 0.02 -1.70", "W 4.92 0.96 0.00", "W -1.53 0.88 -0.10", "Se 0.00 0.00 -1.87", "Se -1.59 2.75 1.62", "Se -1.66 2.83 -1.70", "W 0.00 3.77 -0.04", "Se 1.59 2.75 1.62", "Se 1.66 2.83 -1.70", "W 3.29 3.78 0.00", "Se 4.93 2.85 1.68", "Se 4.95 2.86 -1.65", "W -3.27 -1.89 -0.04", "Se -1.59 -2.75 1.62", "Se -1.62 -2.85 -1.70", "W 1.63 -4.74 0.00", "W 0.00 -1.77 -0.10", "Se 1.59 -2.75 1.62", "Se 1.62 -2.85 -1.70", "Se -3.18 0.00 1.62", "Se -3.28 0.02 -1.70"], "landing_from_above": ["Au 0.02 0.00 1.86", "W 3.28 -1.88 -0.01", "W 1.71 1.00 -0.07", "Se 3.28 0.02 1.65", "Se 3.33 0.00 -1.71", "W 4.95 0.95 -0.01", "W -1.67 0.91 -0.02", "Se 0.02 0.00 -1.66", "Se -1.62 2.81 1.66", "Se -1.65 2.84 -1.67", "W 0.01 3.78 -0.01", "Se 1.65 2.84 1.66", "Se 1.67 2.89 -1.71", "W 3.30 3.82 -0.01", "Se 4.95 2.86 1.65", "Se 4.96 2.86 -1.67", "W -3.28 -1.90 -0.01", "Se -1.66 -2.84 1.68", "Se -1.65 -2.87 -1.70", "W 1.64 -4.75 0.01", "W -0.05 -1.92 -0.03", "Se 1.62 -2.82 1.65", "Se 1.63 -2.85 -1.67", "Se -3.28 -0.02 1.67", "Se -3.30 0.01 -1.69"], "landing_from_below": ["Au 1.76 -1.02 -3.87", "W 3.26 -1.89 -0.04", "W 1.53 0.88 -0.11", "Se 3.18 0.00 1.61", "Se 3.28 0.02 -1.71", "W 4.93 0.96 0.01", "W -1.54 0.89 -0.09", "Se 0.00 0.00 -1.88", "Se -1.60 2.75 1.62", "Se -1.67 2.83 -1.70", "W 0.00 3.77 -0.04", "Se 1.59 2.74 1.61", "Se 1.66 2.83 -1.71", "W 3.29 3.78 0.00", "Se 4.93 2.85 1.68", "Se 4.96 2.86 -1.65", "W -3.26 -1.88 -0.04", "Se -1.58 -2.75 1.61", "Se -1.62 -2.85 -1.71", "W 1.64 -4.75 0.01", "W 0.01 -1.77 -0.11", "Se 1.59 -2.75 1.61", "Se 1.62 -2.85 -1.71", "Se -3.18 0.00 1.62", "Se -3.29 0.03 -1.70"], "top_of_the_path": ["Au 0.97 0.36 -1.85", "W 3.31 -1.79 -0.02", "W 2.15 1.24 0.20", "Se 3.41 -0.06 1.85", "Se 3.53 0.03 -1.72", "W 5.03 0.92 0.11", "W -1.68 0.65 -0.44", "Se -0.95 -0.49 -2.84", "Se -1.52 2.49 1.42", "Se -1.58 2.82 -1.77", "W 0.10 3.76 -0.01", "Se 1.65 2.96 1.86", "Se 1.79 3.02 -1.67", "W 3.31 3.92 0.12", "Se 4.99 2.88 1.76", "Se 4.99 2.89 -1.52", "W -3.40 -1.97 -0.18", "Se -1.65 -2.74 1.44", "Se -1.85 -3.10 -1.87", "W 1.62 -4.68 -0.04", "W -0.30 -1.81 -0.46", "Se 1.39 -2.56 1.41", "Se 1.65 -2.81 -1.78", "Se -3.18 -0.07 1.45", "Se -3.60 -0.04 -1.84"]}, "run_times": ["relaxation with r²SCAN+rVV10 in our DFT code (3 atoms): 8 s on 8 vCPUs (AMD EPYC).", "starting structures, relaxed by the learned potential PET-MAD-S 1.6 (80 atoms): 46 s on 4 vCPUs (AMD EPYC).", "r²SCAN+rVV10 relaxations in our DFT code, with searches for lower electronic states, 22 runs (80 to 81 atoms): 137 to 624 s each on 16 vCPUs (AMD EPYC, Intel Xeon).", "a search for resting places and paths, by the learned potential PET-MAD-S 1.6 (81 atoms): 1,636 s on 8 vCPUs (AMD EPYC).", "r²SCAN+rVV10 climbing elastic band in our DFT code, with a search for lower electronic states at its top, 2 runs (81 atoms): 2,439 to 2,552 s each on 16 vCPUs (AMD EPYC).", "single points in our DFT code, with searches for lower electronic states, by r²SCAN+rVV10, rev-vdW-DF2, RPBE, 5 runs (1 to 81 atoms): 32 to 899 s each on 16 vCPUs (AMD EPYC).", "HSE06+rVV10 single point in our DFT code, started from r²SCAN+rVV10's, with searches for lower electronic states, 4 runs (1 to 81 atoms): 14 to 49 s each on one H200.", "single points in our DFT code, with searches for lower electronic states, by r²SCAN+rVV10 (80 atoms): 255 s on 16 vCPUs (Intel Xeon).", "HSE06+rVV10 single point in our DFT code, started from r²SCAN+rVV10's, with searches for lower electronic states (80 atoms): 42 s on one H100.", "r²SCAN+rVV10 relaxation of the solid metal in our DFT code (1 atoms): 7 s on 8 vCPUs (AMD EPYC)."]}